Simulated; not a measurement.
{"property": "adsorption energy", "adsorbate": "F", "adsorbate_name": "fluorine atom", "adsorbate_formula": "F", "surface": "bare NiO(100)", "series": ["Adsorption of single atoms on bare NiO(100), changing the element", "Adsorption of the radicals CH3, NH2, OH and F on bare NiO(100), changing the element", "Adsorption of F on bare oxides, changing the oxide"], "definition": "The energy of the slab with one adsorbate, less those of the relaxed clean slab and the free adsorbate, so that a negative one means binding. It has no zero-point, thermal or spin–orbit term.", "method": "Plane-wave PAW DFT, with a dipole correction and Gaussian smearing of 0.01 eV, extrapolated to none. r²SCAN+rVV10 relaxed the slabs at a cutoff of 570 eV with the Γ point. rev-vdW-DF2, RPBE-D3 and HSE06-D3 are self-consistent single points on those structures, at 510 eV. D3 is the dftd3 library's, with zero damping for RPBE and Becke–Johnson damping for HSE06. The free adsorbate is in a box, at Γ. The DFT code's cutoffs are the middle of a smooth edge, and its single points have its search for lower electronic states. Its runs with the adsorbate are spin-polarised, with a free moment. This state may have a partly filled band, so it and the clean slab also had single points with a Γ-centred 3×3 mesh. Those raise its energy in r²SCAN+rVV10 by 0.07 eV (2% of the first value), and give the values here. The structures were relaxed on the first mesh, from which the levels, moments and other properties come too. The lowest few structures were ranked again on the denser mesh, which gives the other relaxed structures' energies.", "slab": "The slab was cut from the bulk crystal, with 3 planes, of which the lowest is held. Its (111) planes of Ni have opposed moments, and the lattice is cubic, at that state's relaxed volume. Its back is bare and relaxed. Its cell has 48 Ni and 48 O, and one adsorbate on one side, which is 0.73 per nm².", "search": "The learned potential PET-MAD with D3 and another learned potential proposed poses from 128 starts and 8 further moves. DFT took a few steps in 6 trials, and went on to relax 3. The search didn't look for reactions with the surface or for sites beneath it, which may lie lower. Starts were put in contact, so a barrier may lie between the gas and a structure here.", "known_errors": "Against 25 measured energies of small molecules on bare MgO, TiO₂ and ZnO, r²SCAN+rVV10 passed our check. It missed them by 0.12 eV on average (20% of their mean), always binding too strongly, and changes between like cases by 0.08 eV (23%). The other methods' errors in the energies were 9% in rev-vdW-DF2, 17% in RPBE-D3, 24% in HSE06-D3 and 19% in ωB97M-V. None of those adsorbates had F, so this case counts as unchecked. In 76 adsorptions of molecules on silicon and, less often, its oxide and nitride, mostly weak ones, the mean differences from our values corrected to CCSD(T) were 8% (0.05 eV) for r²SCAN+rVV10, 10% for rev-vdW-DF2, 12% for ωB97M-V, 15% for RPBE-D3 and 17% for HSE06-D3. In 70 random cases, two searches that were at least as thorough as this one differed by over 0.05 eV in five (by up to 1.2 eV, or about 50%), and in a sixth only one of them found a minimum with the molecule whole. So a lower structure is missed in a few per cent or more. In 25 cases, 1.3 to 2 times the area moved the energy by 0.02 eV on average (1%), and 0.19 at most. In 27 cases on nine crystalline faces, a slab half as thick again moved it by 0.01 eV on average (1%) and 0.08 at most, but on rutile TiO₂(110) the thickness moved it by up to 0.3 eV (12%).", "notes": ["No Hubbard U is applied to Ni."], "doubts": ["Some of these results are doubtful; see the notes after them."], "adsorption_energy_eV": {"r²SCAN+rVV10": -2.93, "rev-vdW-DF2": -3.57, "RPBE-D3": -3.26, "HSE06-D3": null}, "why_null": {"HSE06-D3": "It was run only on the first mesh, which is too coarse for this state."}, "the_same_from_half_of_F2_eV": {"r²SCAN+rVV10": -2.07, "rev-vdW-DF2": -2.39, "RPBE-D3": -2.28, "HSE06-D3": null}, "energy_from_the_free_adsorbate_on_the_first_mesh_which_is_too_coarse_eV": {"r²SCAN+rVV10": -3.0, "rev-vdW-DF2": -3.66, "RPBE-D3": -3.34, "HSE06-D3": -1.89}, "in_r²SCAN+rVV10": {"geometry": {"about": "A bond here is a distance within 0.4 Å of the sum of two covalent radii, or 0.3 Å with H.", "binding": "It is bonded to 1 Ni of the surface.", "bonds_to_the_surface": {"adsorbate F to surface Ni (which had bonds to 5 O)": {"ang": [1.81], "bond_index_ICOBI": [0.4]}}, "height_of_its_lowest_F_over_the_outermost_Ni_and_O_ang": 2.05, "largest_move_in_the_slab_but_for_H_ang": {"Ni": 0.24}, "shortest_distance_to_its_periodic_images_ang": 11.74}, "parts_of_the_energy_on_the_first_mesh_eV": {"straining_the_slab": 0.39, "joining_the_two_in_those_shapes": -3.39}, "rVV10's_term_within_the_whole_eV": -0.06, "bader_charges_e": {"net_on_the_adsorbate's_atoms": -0.71, "at_its_closest_bonds_before_and_after": {"surface Ni (which had bonds to 5 O)": [1.25, 1.41]}}, "shift_of_the_vacuum_level_on_adsorption_eV": 0.75, "moments_muB": {"free_adsorbate": 1.0, "clean_slab": 0.0, "slab_with_the_adsorbate": -1.0, "of_which_on_the_adsorbate_by_hirshfeld": -0.15, "sum_of_the_slab's_atoms'_sizes_clean_and_covered": [77.9, 77.9]}, "vibrations": {"about": "Harmonic and unscaled. The slab is fixed but for atoms bonded to the adsorbate (unless 6.5 or more times as heavy as their partner), so some modes are partly the slab's. The zero-point change is with all of it fixed. The adsorbed list has only modes with over 12% of their kinetic energy on the adsorbate. Modes against the surface are rough, and those under 100 cm⁻¹ aren't listed.", "adsorbed_per_cm": [560], "change_of_zero_point_energy_on_adsorption_eV": 0.04}, "other_relaxed_structures": [{"binding": "It is bonded to 2 Ni of the surface.", "closest_bonds": ["adsorbate F to surface Ni (which had bonds to 5 O), 2.07 Å", "adsorbate F to surface Ni (which had bonds to 5 O), 2.08 Å"], "energy_from_the_same_zero_eV": -2.82}], "structure": {"about": "In Å, from the slab's nearest atom, with z along the outward normal.", "cell_ang": [[11.737, 0.0, 0.0], [0.0, 11.737, 0.0], [0.0, 0.0, 21.0]], "adsorbate": ["F 0.03 0.00 1.81"], "nearest_atoms_of_the_slab": ["Ni 0.00 0.00 0.00", "O 1.51 1.49 -0.27", "O 1.51 -1.49 -0.27", "O -1.46 -1.49 -0.28", "O -1.46 1.49 -0.29", "Ni 2.93 0.00 -0.23", "Ni 0.02 2.91 -0.24", "Ni 0.02 -2.91 -0.24", "Ni -2.90 0.00 -0.24", "O 0.02 0.00 -2.28"]}}, "orbital_levels_from_the_vacuum_eV": {"about": "A thin slab's edges differ from a thick crystal's, and may be those of either face. An empty level within 1.2 eV of the vacuum is left out.", "r²SCAN+rVV10": {"clean_slab_over_the_whole_zone": {"highest_filled": -4.78, "lowest_empty": -2.9}, "free_adsorbate": {"highest_filled": -10.74, "lowest_empty": -8.07}, "with_the_adsorbate_on_the_mesh": {"highest_filled": -5.47, "lowest_empty": -5.37, "shares_of_those_on_the_adsorbate": [0.02, 0.06]}}, "HSE06": {"clean_slab_over_the_whole_zone": {"highest_filled": -5.59, "lowest_empty": -2.0}, "free_adsorbate": {"highest_filled": -12.13, "lowest_empty": -7.11}, "with_the_adsorbate_on_the_mesh": {"highest_filled": -6.14, "lowest_empty": -4.83, "shares_of_those_on_the_adsorbate": [0.0, 0.1]}}}, "notes_on_the_results": {"doubts": ["With the adsorbate the slab has little or no gap in r²SCAN+rVV10, so the energy may depend more than usual on the cell, the mesh and the functional."]}, "runs_below": "They are those on the slab with its adsorbate, and any that ran out of memory. The references' had like inputs, and are left out with their warnings. The first steps were stopped after six on purpose, which the DFT code can call a failure.", "run_times": ["relaxations with a learned potential, and not DFT (97 atoms): 5 s on one shared H100.", "search for poses with the learned potential PET-MAD-S 1.6.0 and D3 (97 atoms): 448 s on 16 vCPUs (Intel Xeon).", "r²SCAN+rVV10 first steps from several poses in the DFT code, 2 runs (97 atoms): 291 to 691 s each on 8 vCPUs (AMD EPYC).", "r²SCAN+rVV10 relaxation (97 atoms): 153 s on 8 vCPUs (AMD EPYC).", "r²SCAN+rVV10 forces at displaced structures, for vibrations, in the DFT code (97 atoms): 542 s on 8 vCPUs (AMD EPYC).", "r²SCAN+rVV10 single point, 3 runs (97 atoms): 300 to 790 s each on 8 vCPUs (AMD EPYC).", "rev-vdW-DF2 and RPBE single points (97 atoms): 393 s on 8 vCPUs (AMD EPYC).", "HSE06 single point (97 atoms): 53 s on one H200.", "r²SCAN+rVV10 single point, 3 runs (97 atoms): 455 to 984 s each on 16 vCPUs (AMD EPYC, Intel Xeon).", "rev-vdW-DF2 single point (97 atoms): 551 s on 16 vCPUs (Intel Xeon).", "RPBE single point (97 atoms): 588 s on 16 vCPUs (Intel Xeon)."]}